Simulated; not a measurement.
{"formula": "CH3ClN4O4", "space_group": "P2_1/c", "property": "Bader charges", "method": {"name": "r²SCAN+rVV10, with Bader's analysis of the density", "program": "our DFT code", "known_error": "In our tests on over 100 crystals, our DFT code's and VASP's mean charges of an element differed by 0.01 e in the median, and by about 0.3 e at most, in perchlorates, where our DFT code's match a calculation with all the electrons."}, "notes": ["Sites are numbered by element in the order of the structure's list, and are given only where an element's atoms differ by 0.05 e or more.", "A Bader charge is not an oxidation state: in a salt it's usually smaller, and in an alloy it also counts how the atoms share the space.", "Our own script averages the atoms' charges, and gives any maximum of the density on a bond between two like atoms of a non-metal or metalloid to those atoms.", "The remaining notes are on the crystal's structure and ground state.", "In a crystal of molecules, the gap in r²SCAN+rVV10 was typically 35 to 45% narrower than by G₀W₀ in our tests."], "structure": {"cell": {"a": 4.814, "b": 7.301, "c": 15.54, "beta": 104.17}, "sites": [["C", "4e", 0.0855, 0.2153, 0.1175], ["H", "4e", 0.129, 0.7225, 0.4238], ["H", "4e", 0.134, 0.5566, 0.6673], ["H", "4e", 0.2654, 0.0198, 0.6118], ["N", "4e", 0.2168, 0.0715, 0.1605], ["N", "4e", 0.2786, 0.1529, 0.634], ["N", "4e", 0.488, 0.1149, 0.2018], ["N", "4e", 0.4743, 0.7168, 0.8146], ["Cl", "4e", 0.292, 0.2272, 0.408], ["O", "4e", 0.1081, 0.2405, 0.8198], ["O", "4e", 0.2095, 0.058, 0.4431], ["O", "4e", 0.2622, 0.1214, 0.9648], ["O", "4e", 0.4115, 0.7141, 0.0977]], "relaxed_in": "r²SCAN+rVV10", "starting_structure": "a measured one from the Crystallography Open Database"}, "values": {"mean_charges_e": {"C": 1.2, "H": 0.47, "N": -0.43, "Cl": 3.32, "O": -1.05}, "charges_of_unlike_sites_e": {"H1": 0.25, "H2": 0.58, "H3": 0.58, "N1": -0.85, "N2": -0.85, "N3": 0.0, "N4": -0.02}, "mean_basin_volumes_Å3": {"C": 7.3, "H": 2.9, "N": 12.1, "Cl": 5.3, "O": 15.6}}, "ground_state": {"method": "r²SCAN+rVV10", "program": "our DFT code", "energy_above_hull_meV_per_atom": 684, "magnetic_order": "none"}, "notes_on_the_results": {"notes": ["The remaining notes are on the crystal's structure and ground state.", "Its volume ends 5% smaller than in the measured structure from which it began. The calculation leaves out thermal and zero-point expansion."]}, "run_times": {"this_property": ["Our DFT code, r²SCAN+rVV10 single point with Bader charges (52 atoms, 72 k-points): 61 s on 16 vCPUs (Intel Xeon)."]}}